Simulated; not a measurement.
{"formula": "RbKZrO3", "space_group": "C2/c", "property": "relaxed structure and formation energy", "method": {"name": "r²SCAN", "program": "dft", "known_error": "On oxides and halides in our tests, it missed measured formation enthalpies by 0.07 eV per atom and volumes by 1% on average. Its competing phases and elements may have used any of our builds. Put on one zero, their energies agreed within 0.13 meV per atom in nine of ten, but about one magnetic run in fifty ended in another state."}, "notes": ["A learned potential took the relaxation's first steps, and DFT finished it. No distortion of lower symmetry was looked for, except any that an order of spins or orbitals brings, so the crystal may be unstable against one.", "The hull is built from a list of measured and predicted phases of these elements, in the same method. Most of those were relaxed by a learned potential and then loosely by DFT, which in a few left the potential's cell as it was.", "In our tests the cohesive energies of 22 transition metals missed by 0.4 eV per atom on average, and a compound carries its elements' errors in proportion.", "A label such as O1 counts that element's sites, in the structure's order.", "The formation energy is relative to bcc Rb, bcc K, ω-Zr (lower in r²SCAN than its usual form) and O₂ molecules.", "Our list of phases has no other structure of this formula, so none was compared.", "The gap in r²SCAN is typically 20 to 30% too narrow, by our tests."], "structure": {"cell": {"a": 6.386, "b": 12.487, "c": 5.88, "beta": 97.64}, "sites": [["Rb", "4e", 0, 0.2449, 0.25], ["K", "4e", 0, 0.9154, 0.25], ["Zr", "4e", 0, 0.5525, 0.25], ["O", "4e", 0, 0.7071, 0.25], ["O", "8f", 0.2029, 0.4752, 0.4972]], "relaxed_in": "r²SCAN", "before_relaxation": {"source": "a calculated one from the Alexandria database", "space_group": "C2/c", "cell": {"a": 6.494, "b": 12.715, "c": 5.939, "beta": 95.94}, "sites": [["Rb", "4e", 0, 0.2491, 0.25], ["K", "4e", 0, 0.9166, 0.25], ["Zr", "4e", 0, 0.5532, 0.25], ["O", "4e", 0, 0.7073, 0.25], ["O", "8f", 0.2031, 0.4799, 0.4964]]}}, "values": {"formation_energy_eV_per_atom": -2.671, "energy_above_hull_meV_per_atom": 8, "cohesive_energy_eV_per_atom": 5.31, "band_gap_eV": 4.07, "gap_is_direct": true, "least_direct_gap_eV": 4.07, "density_g_per_cm3": 3.77, "volume_Å3_per_atom": 19.37, "magnetic_order": "none", "dimensions_of_bonding": 3, "is_polar": false, "nearest_neighbours_Å": {"Zr–O": 1.93, "K–O": 2.6, "Rb–O": 3.0}, "neighbours": {"Rb": "8 O at 3.00 to 3.55 Å and 2 K at 3.56 Å [distorted RbO₈ cube; 2 more O at 4.08 Å]", "K": "5 O (1 at 2.60, 2 at 2.63 and 2 at 2.65 Å)", "Zr": "5 O (1 at 1.93, 2 at 2.06 and 2 at 2.13 Å)", "O1": "1 Zr at 1.93 Å, 1 K at 2.60 Å and 4 Rb (2 at 3.00 and 2 at 3.23 Å)", "O2": "2 Zr at 2.06 and 2.13 Å (101° apart), 2 K at 2.63 and 2.65 Å and 2 Rb at 3.40 and 3.55 Å"}, "shortest_distances_of_other_pairs_Å": {"Zr–Zr": 3.22, "K–K": 3.62, "K–Zr": 3.62, "Rb–Zr": 3.84}, "lowest_mixture_of_other_formulas": [{"formula": "K2ZrO3", "space_group": "P6_3/mcm", "share_of_atoms": 0.5, "formation_energy_eV_per_atom": -2.694, "structure_is_by_analogy": true}, {"formula": "Rb2ZrO3", "space_group": "Pnma", "share_of_atoms": 0.5, "formation_energy_eV_per_atom": -2.665, "structure_is_from": "the Materials Project"}], "energy_above_that_mixture_meV_per_atom": 8}, "notes_on_the_results": {"notes": ["Through its 5 O, Zr shares edges with 2 Zr. That count leaves out Rb and K.", "The K₂ZrO₃ in the mixture lies 5 meV per atom below a measured form, which is in space group Pnma (COD 1527399).", "No moments survive from a start with parallel spins.", "The band gap is direct, at Γ."]}, "run_times": {"relaxation_and_ground_state": ["The learned potential PET-MAD, first guess at the structure, which DFT may not use (12 atoms): 16 s on 4 vCPUs (AMD EPYC).", "r²SCAN single point, 2 runs (12 atoms): 15 s (45 k-points, spin-polarised) and 24 s (192 k-points) on 4 vCPUs (Intel Xeon).", "r²SCAN relaxation (12 atoms, 45 k-points, 6 steps): 14 s on 4 vCPUs (Intel Xeon).", "r²SCAN single point with band energies (12 atoms, 45 k-points, bands at 97 k-points): 10 s on 16 vCPUs (Intel Xeon).", "r²SCAN single point with band energies (12 atoms, 45 k-points, bands at 18 k-points): 11 s on 4 vCPUs (Intel Xeon).", "Together these used 8.0 vCPU-minutes."]}}